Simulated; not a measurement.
{"formula": "Y6GaTe5", "space_group": "C2/m", "property": "electric field gradients and quadrupole couplings", "method": {"name": "r²SCAN+rVV10", "program": "dft", "known_error": "In our tests on 74 crystals, 83 quadrupole couplings of various elements lay typically 10% from the measured ones, and within 25% four times in five, though small ones can be far off."}, "notes": ["The gradients are for atoms at rest. Vzz is the tensor's principal value of largest size. A coupling is the size of eQVzz/h, for the isotope's tabulated quadrupole moment Q (Stone, IAEA, INDC(NDS)-0833, 2021). A site's number counts its element's sites in the structure's order.", "Spin–orbit coupling is left out, which can move the gradients at and beside Te. In our tests it moved some heavy elements' by next to nothing, and Bi's in Bi₂Se₃ by over half."], "caution": "Some of these results are doubtful; see the notes after them.", "values": {"sites": {"Y1": {"Vzz_1e21_V_per_m2": -3.63, "asymmetry": 0.0}, "Y2": {"Vzz_1e21_V_per_m2": -3.9, "asymmetry": 0.08}, "Ga": {"Vzz_1e21_V_per_m2": -0.34, "asymmetry": 0.6, "Vzz_axis": "at 50° to its shortest bond (to Y)", "isotope": "69Ga", "quadrupole_coupling_size_MHz": 1.42, "highest_NQR_line_MHz": 0.753}, "Te1": {"Vzz_1e21_V_per_m2": 7.5, "asymmetry": 0.22}, "Te2": {"Vzz_1e21_V_per_m2": 0.77, "asymmetry": 0.85}, "Te3": {"Vzz_1e21_V_per_m2": -3.99, "asymmetry": 0.11}}}, "structure": {"cell": {"a": 7.507, "b": 12.948, "c": 7.498, "beta": 109.34}, "sites": [["Y", "4i", 0.2271, 0, 0.7612], ["Y", "8j", 0.2311, 0.1547, 0.2319], ["Ga", "2a", 0, 0, 0], ["Te", "2d", 0, 0.5, 0.5], ["Te", "4g", 0, 0.3355, 0], ["Te", "4h", 0, 0.1756, 0.5]], "relaxed_in": "r²SCAN+rVV10", "starting_structure": "a calculated one from the Alexandria database"}, "ground_state": {"method": "r²SCAN+rVV10", "program": "dft", "energy_above_hull_meV_per_atom": 0, "magnetic_order": "none"}, "notes_on_the_results": {"notes": ["At Ga, a coarser mesh of k-points changes the gradient by 12%.", "By Löwdin's projections, Ga's p orbital along the axis of Vzz holds 0.97 electrons, and the two across it 0.96 each on average. These counts move charge from anions to cations, so they compare only between sites with like neighbours, and to about 0.03 electron. In our tests an imbalance of under 0.2 electron followed the gradient poorly.", "At Y1, Y2, Te1, Te2 and Te3, a coarser mesh of k-points may change the gradient by up to a quarter, or by 0.04 × 10²¹ V/m² where it is small.", "Where the asymmetry is near 1, Vzz's sign and axis say little."]}, "run_times": {"this_property": ["r²SCAN+rVV10 single point with electric field gradients, 2 runs (12 atoms): 19 s (256 k-points) and 30 s (576 k-points) on 16 vCPUs (AMD EPYC).", "r²SCAN+rVV10 single point (12 atoms, 256 k-points): 28 s on 16 vCPUs (AMD EPYC).", "Together these used 21 vCPU-minutes."]}}